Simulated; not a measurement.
{"formula": "Tb16B4Br23", "space_group": "C2/m", "property": "magnetic ground state among collinear orders", "method": {"name": "r²SCAN+rVV10", "program": "our DFT code", "known_error": "On oxides and halides that come out as metals without a U in our tests, it told rightly whether a magnet has a net moment or is an antiferromagnet in 25 of 44, and gave moments to 32 of 38 that have no magnetic order. Its competing phases and elements may have used any of our builds. Put on one zero, their energies agreed within 0.13 meV per atom in nine of ten, but about one magnetic run in fifty ended in another state."}, "notes": ["The moments are spins alone, and a site's is that within a sphere whose radius is about 0.4 of its atom's shortest bond.", "A label such as Tb2 counts that element's sites, in the structure's order.", "Tb is calculated as trivalent, with its 4f electrons held in the core, so their moment and levels are left out. Its PAW file is pslibrary's, regenerated with an added f projector that was set by agreement with VASP.", "Without a U, r²SCAN+rVV10 can turn an insulating oxide or halide with moments into a metal.", "r²SCAN+rVV10 can give a metal moments that are too large, or that the real one lacks, and can choose the wrong order."], "caution": "Some of these results are doubtful; see the notes after them.", "structure": {"cell": {"a": 17.463, "b": 11.994, "c": 11.891, "beta": 104.07}, "sites": [["Tb", "4i", 0.1859, 0, 0.7249], ["Tb", "4i", 0.4947, 0, 0.8479], ["Tb", "8j", 0.0007, 0.1918, 0.8463], ["Tb", "8j", 0.1499, 0.3496, 0.0625], ["Tb", "8j", 0.1624, 0.3513, 0.3744], ["B", "4g", 0, 0.3292, 0], ["B", "4i", 0.332, 0, 0.7705], ["Br", "2a", 0, 0, 0], ["Br", "4i", 0.0096, 0, 0.6836], ["Br", "4i", 0.3303, 0, 0.1163], ["Br", "4i", 0.3341, 0, 0.4432], ["Br", "8j", 0.0051, 0.3347, 0.6603], ["Br", "8j", 0.1662, 0.1616, 0.225], ["Br", "8j", 0.1677, 0.1704, 0.5552], ["Br", "8j", 0.1711, 0.168, 0.8945]], "relaxed_in": "r²SCAN+rVV10", "starting_structure": "a measured one from the Crystallography Open Database"}, "values": {"magnetic_order_without_4f_moments": "ferromagnetic", "kind_of_order_is_decided_in_this_method": false, "net_moment_without_4f_moments_μB_per_formula_unit": 1.0, "magnetisation_without_4f_moments_T": 0.01, "site_moments_without_4f_moments_μB": {"Tb2": 0.05, "Tb4": 0.04}, "spin_polarisation_at_fermi_level_percent_without_4f_moments": -81, "whole_band_gap_of_the_insulating_spin_eV": 0.12, "list_of_orders": [{"order": "parallel spins", "energy_meV_per_magnetic_atom": 0}, {"order": "no moments", "energy_meV_per_magnetic_atom": 9.8}]}, "ground_state": {"method": "r²SCAN+rVV10", "program": "our DFT code", "energy_above_hull_meV_per_atom": 1}, "notes_on_the_results": {"notes": ["By their coarse meshes of k-points, the list's energies can be several meV off.", "Its only moments lie outside the 4f shells of Tb. The real crystal's order would be set by the 4f moments, which are left out.", "The polarisation is averaged over about 0.1 eV, and is negative since it favours the minority spin.", "The magnetic order is undecided, since a rougher run with opposed spins, which are slight within the atomic spheres, ended near or below parallel spins and wasn't followed up. The values are for the lowest of the other states.", "No state is clearly lower than this one, of those found from eight collinear starts. The list's distances and energies, per magnetic atom, are from rougher runs with fewer k-points, on the structure relaxed from parallel spins. With the two compared states relaxed and with the full k-points, the best other state lies 8.4 meV per magnetic atom higher. Most of the moment lies outside the spheres of the atoms that count as magnetic, so these energies aren't couplings between those atoms' spins. One rougher run, whose opposed spins are slight within the atomic spheres, ended 0.4 meV per magnetic atom below parallel spins, and isn't counted among the other states. So parallel spins may lead by less or not at all. The atoms that count as magnetic here are 3/8 of the Tb.", "It is a half-metal, with its gap in the majority spin. The polarisation's average reaches an edge of that gap, so the polarisation isn't a half-metal's 100% in the other spin, and the crystal may only be near one."]}}